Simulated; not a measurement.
{"formula": "Y8Sb4AsSe3", "space_group": "R-3m", "property": "Bader charges", "method": {"name": "r²SCAN+rVV10, with Bader's analysis of the density", "program": "our DFT code", "known_error": "In our tests on over 100 crystals, our DFT code's and VASP's mean charges of an element differed by 0.01 e in the median, and by about 0.3 e at most, in perchlorates, where our DFT code's match a calculation with all the electrons."}, "notes": ["A Bader charge is not an oxidation state: in a salt it's usually smaller, and in an alloy it also counts how the atoms share the space.", "Our own script averages the atoms' charges, and gives any maximum of the density on a bond between two like atoms of a non-metal or metalloid to those atoms.", "Electrons between the atoms, as in an electride, count as an atom's unless the density has a maximum there.", "The values leave out spin–orbit coupling."], "values": {"mean_charges_e": {"Y": 1.74, "Sb": -1.81, "As": -1.96, "Se": -1.57}, "mean_basin_volumes_Å3": {"Y": 16.4, "Sb": 40.1, "As": 34.9, "Se": 33.3}}, "structure": {"cell": {"a": 8.441, "c": 20.718}, "sites": [["Y", "6c", 0, 0, 0.2473], ["Y", "18h", 0.1642, 0.8358, 0.5793], ["Sb", "3a", 0, 0, 0], ["Sb", "9e", 0.5, 0, 0], ["As", "3b", 0, 0, 0.5], ["Se", "9d", 0.5, 0, 0.5]], "relaxed_in": "r²SCAN+rVV10", "starting_structure": "a calculated one from the Alexandria database"}, "ground_state": {"method": "r²SCAN+rVV10", "program": "our DFT code", "energy_above_hull_meV_per_atom": 16, "magnetic_order": "none"}, "run_times": {"this_property": ["Our DFT code, r²SCAN+rVV10 single point with Bader charges (16 atoms, 8×8×8 k-mesh): 32 s on 16 vCPUs (AMD EPYC)."]}}